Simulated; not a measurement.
{"formula": "Cu3NbSe4", "space_group": "P-43m", "property": "quasiparticle band gap", "method": {"name": "G₀W₀ from r²SCAN with the DFT code's correction for the incomplete basis, without phonons or spin–orbit coupling, but for the values that name the coupling", "program": "The DFT code, with the basis correction from", "known_error": "In our tests on 40 compounds of Cu, G₀W₀ from r²SCAN with the basis correction and the self-energy's diagonal alone missed 26 measured band gaps by 0.3 eV on average (by 14% in the median) and by 0.8 at worst, and was too wide in 6 and too narrow in 20. It lay from 0.19 eV below to 0.78 eV above the 14 measured optical gaps, which excitons can lower, and differed from them by 7% in the median. Spin–orbit coupling was included in those tests."}, "notes": ["For the gap with spin–orbit coupling, each band edge is moved as the coupling moves it in r²SCAN."], "values": {"band_gap_eV": 2.32, "gap_type": "indirect", "valence_top_at": "R", "conduction_bottom_at": "X", "least_direct_gap_eV": 2.77, "least_direct_gap_at": "X", "numerical_error_eV": 0.25, "quasiparticle_weight_at_valence_top": 0.72, "quasiparticle_weight_at_conduction_bottom": 0.74, "gap_between_the_same_states_in_r²SCAN_eV": 1.54, "gap_between_the_same_states_with_bare_exchange_eV": 9.7, "band_gap_with_spin_orbit_eV": 2.31, "least_direct_gap_with_spin_orbit_eV": 2.74}, "measured": ["The measured band gap is 2.14 eV, an indirect gap, at an unstated temperature, by optical absorption, taken here to be of the form with space group P-43m (Grima-Gallardo et al., Journal of Alloys and Compounds, 2016).", "The measured least direct gap is 2.45 eV, at an unstated temperature, by optical absorption (Grima-Gallardo et al., Journal of Alloys and Compounds, 2016).", "A measured gap includes the effects of vibrations and of spin–orbit coupling, which usually narrow it, and an optical one is lower again by the exciton's binding. Where the gap is indirect, a value that isn't said to be direct or indirect may be the lowest direct gap.", "Measured: band gap 2.17 eV (powder, diffuse reflectance edge).", "Measured: band gap 2.14 eV (powder, optical absorption).", "Measured: smallest direct gap 2.45 eV (powder, optical absorption)."], "structure": {"cell": {"a": 5.663}, "sites": [["Cu", "3c", 0, 0.5, 0.5], ["Nb", "1b", 0.5, 0.5, 0.5], ["Se", "4e", 0.2505, 0.2505, 0.2505]], "relaxed_in": "r²SCAN", "starting_structure": "a calculated one from the Materials Project"}, "ground_state": {"method": "r²SCAN", "program": "dft", "energy_above_hull_meV_per_atom": 0, "band_gap_eV": 1.54, "magnetic_order": "none"}, "notes_on_the_results": {"notes": ["On 32 k-points, with the screening and the empty bands cut off at 100 eV, G₀W₀'s gap is an unconverged 2.20 eV between the final edge states. Extrapolating the mesh, from 16 and 32 points, changes that by 0.00 eV. The DFT code's own correction for the incomplete basis, taken from two further runs on that finer mesh, one without it and one with it and with the program's own choice of bands and screening cutoff, changes it by +0.12 eV. The numerical error is about ±0.25 eV, mostly from the basis. The basis's share of that error isn't measured for this crystal, but is taken as 40% of the correction, and at least 0.25 eV.", "The compact d levels of Cu converge very slowly with the basis in GW, so where they form a band edge, the gap rests on the DFT code's correction for that basis, and may be off by a few tenths of an eV.", "Spin–orbit coupling changes r²SCAN's gap by under 0.02 eV.", "As is usual, this G₀W₀ takes only the self-energy's diagonal, and linearises the quasiparticle equation. The weights Z are from the runs without the basis correction.", "The DFT code gives the quasiparticle levels and their correction for the basis, and our own scripts extrapolate them in k-points and interpolate them onto a denser mesh of k-points."]}, "run_times": {"this_property": ["G₀W₀@r²SCAN quasiparticle energies with their ground state, 2 runs (8 atoms, 479 bands, 100 eV screening cutoff): 22 s (16 k-points) and 35 s (32 k-points) on 4 vCPUs (AMD EPYC).", "r²SCAN single point with band energies (8 atoms, 54 k-points, bands at 3 k-points): 7 s on 4 vCPUs (AMD EPYC).", "G₀W₀@r²SCAN quasiparticle energies without the basis correction, with their ground state (8 atoms, 32 k-points, 479 bands, 100 eV screening cutoff): 22 s on 4 vCPUs (Intel Xeon).", "G₀W₀@r²SCAN quasiparticle energies with the basis correction, with their ground state (8 atoms, 32 k-points, 328 bands, 101 eV screening cutoff): 23 s on 4 vCPUs (Intel Xeon).", "r²SCAN+SOC single point with band energies (8 atoms, 54 k-points, with a search for the band edges over many further k-points): 9 s on 16 vCPUs (AMD EPYC).", "Together these used 9.7 vCPU-minutes."]}}